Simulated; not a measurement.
{"formula": "Sr2MgGe2O7", "space_group": "P-42_1m", "property": "point defect", "of": {"defect": "Sb on Ge's site"}, "method": {"name": "HSE06 supercell at one k-point, with the atoms held where r²SCAN left them after a search in PBEsol, and corrected for its size", "program": "VASP 6.6.1, with our DFT code for the band gap and the permittivities, and pydefect 0.10.1 for the correction", "known_error": "Twenty donors' levels were 0.13 eV from measured ones on average, but the eight deeper than 0.1 eV were 0.3 off and the worst 1.2."}, "notes": ["Charges from +1 to −1 were calculated, in a supercell of 48 atoms whose images lie 9.8 Å apart. There, at one mean-value k-point, away from Γ, VASP relaxed eleven defect structures with PBEsol, and then, with r²SCAN, the best at each charge that the defect held. A relaxation stops, often at its first step in the second functional, once it is predicted to gain under 4 meV more in the first or 8 meV in the second, and that gain is counted. One that runs out of steps may have up to 50 meV left. The size correction (after Kumagai and Oba) uses a static permittivity of 7.1 to 9.6 by axis.", "Only the nearest neighbours are listed, so longer bonds may be left out.", "The remaining notes are on the crystal's structure and ground state.", "The gap in r²SCAN is typically 20 to 30% too narrow, by our tests."], "caution": "Some of these results are doubtful; see the notes after them.", "values": {"host_band_gap_eV": 5.49, "stable_charges": [1, 0, -1], "transition_levels": [{"charges": "+1/0", "above_valence_band_eV": 3.59, "below_conduction_band_eV": 1.9}, {"charges": "0/-1", "above_valence_band_eV": 3.97, "below_conduction_band_eV": 1.52}]}, "structure": {"cell": {"a": 8.175, "c": 5.318}, "sites": [["Sr", "4e", 0.1652, 0.6652, 0.4917], ["Mg", "2a", 0, 0, 0], ["Ge", "4e", 0.3572, 0.8572, 0.0505], ["O", "2c", 0, 0.5, 0.817], ["O", "4e", 0.3615, 0.8615, 0.7261], ["O", "8f", 0.0816, 0.1783, 0.7949]], "relaxed_in": "r²SCAN", "starting_structure": "a calculated one from the Materials Project"}, "ground_state": {"method": "r²SCAN", "program": "our DFT code", "energy_above_hull_meV_per_atom": 0, "magnetic_order": "none"}, "notes_on_the_results": {"notes": ["VASP then ran HSE06 on three of the defect's structures and on the perfect cell, with the atoms held. Those are the states that were stable in r²SCAN or might become so, and the hybrid hasn't tested any other charge. The valence-band top is the perfect cell's highest level, moved by r²SCAN's step from its k-point to the true top, and the gap of 5.5 eV is HSE06's by our DFT code.", "As the Fermi level rises through the gap, the defect's charge goes from +1 to 0, then −1. (+1/0) lies 3.59 eV above the valence-band top and 1.90 eV below the conduction-band bottom. (0/−1) lies 3.97 eV above the valence-band top and 1.52 eV below the conduction-band bottom.", "Counting from the valence-band top, the study from r²SCAN's energies, in the same gap, has (+1/0) at 3.42 eV; (0/−1) at 3.93 eV.", "At a charge of +1, it has 4 O at 1.86 to 1.90 Å, where Ge had 4 O at 1.73 to 1.79 Å. At a charge of 0, with one unpaired electron and 92% of the atoms' spin on three O and one Sb, it has 4 O at 1.94 to 1.98 Å, where Ge had 4 O at 1.73 to 1.79 Å, and lies 0.3 Å off the site. At a charge of −1, it has 4 O at 1.99 to 2.08 Å, where Ge had 4 O at 1.73 to 1.79 Å, and lies 0.5 Å off the site.", "HSE06 often makes so wide a gap too narrow, by a few tenths of an eV or, in the widest, by over 2 eV, so levels may lie further from one edge or both than is given, and one just inside the true gap may be missed."]}, "run_times": {"this_property": ["Our DFT code, r²SCAN single point (24 atoms, 24 k-points): 16 s on 4 vCPUs (AMD EPYC).", "Our DFT code, HSE06 single point with band energies (24 atoms, 16 k-points, bands at 2 k-points): 69 s on 16 vCPUs (AMD EPYC).", "Our DFT code, r²SCAN single point with band energies (24 atoms, 54 k-points, bands at 4 k-points): 33 s on 4 vCPUs (AMD EPYC).", "Our DFT code, r²SCAN DFPT Γ-point phonons, permittivity and Born charges with their ground state (24 atoms, 24 k-points, further k-points of its own for the field's response): 78 s on 16 vCPUs (AMD EPYC).", "pydefect, finite-size charge corrections, 12 runs: 2 to 3 s each on 4 vCPUs (AMD EPYC), summing to 31 s.", "Its runs, timed or not, include those on the perfect crystal, and the semilocal search for the defect's structures."]}}